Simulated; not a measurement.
{"material": "amorphous SiO₂/largely crystalline HfO₂ with an oxide layer of La", "family": "dipole layers between amorphous silica and largely crystalline hafnia", "design": {"dopant": "La", "codopant": null, "share": 50}, "added_cations_1e14_per_cm2": {"La": 7.26}, "method": "Learned potentials made this structure. NEP89 quenched the two films, and PET-MAD relaxed them, and then, with every mass set to 25 u, melted the middle of the stack at 5000 K, held it at 3200 K for 4.5 ps, cooled it to 1400 K in 9 ps and then to 100 K, and relaxed it. r²SCAN at 500 eV (PAW, Γ point, dipole correction) then relaxed it for up to 12 steps, towards 0.12 eV/Å. Atoms tagged 0 stayed where the potentials put them, and those tagged 2 moved as one body. The undoped stacks' and crystalline oxides' values were calculated beforehand in the DFT code, with the same PAW files. A threshold shift is the vacuum step of a blank, which is the same stack with a layer of HfO₂, less this stack's.", "check_against_measurements": "This method missed its check: for six elements, differences between mean shifts were 0.32 V off, where 0.25 was allowed and predicting no change gives 0.44. That supports a large change's direction, and not its size. The other quantities are unchecked.", "limits": "There is no silicon channel, gate metal or fixed charge, and the layer was put at the interface by hand. The potentials have no explicit long-range electrostatics. PET-MAD's energies favour large dipoles more than r²SCAN's do, so it probably exaggerates differences between layers. The slab's free faces can set its gap. The melt's height is fixed by an assumed volume for each oxide, which the added thickness mostly repeats.", "note": "This is one small glass. Its step scatters from glass to glass by 0.6 to 1.2 V, depending on the layer, so only the mean of many is a prediction. A state's shares are as the DFT code divides it among the atoms, and another division would give other shares.", "zero_of_the_shifts": "The blank only adds HfO₂ to HfO₂, which should shift nothing, yet its vacuum step lies 0.26 ± 0.05 V from that of the stack with no layer, for an unknown cause. So the zero of these shifts is unsure by about that much, and those from the blank were mostly more negative than the measured ones.", "threshold_shift_of_all_cells_V": {"mean": -0.573, "standard_error": 0.06, "cells": 127, "mean_from_the_stack_with_no_layer": -0.309}, "r2SCAN": {"vacuum_step_hafnia_less_silica_eV": -0.937, "slab_gap_eV": 4.064, "highest_filled_state_shares": {"Si": 0.0, "O": 0.95, "Hf": 0.04, "La": 0.02}, "lowest_empty_state_shares": {"Si": 0.0, "O": 0.3, "Hf": 0.22, "La": 0.48}, "threshold_shift_V": -0.455, "largest_force_left_eV_per_angstrom": 0.062, "dopants": {"La": {"effective_coordination_number": 5.51, "oxygen_bond_angstrom": 2.43, "share_of_its_oxygens_on_Si": 0.24, "share_of_its_oxygens_on_Hf": 0.79}}, "Si_O_Si_bridges": 42, "oxygens_on_one_Si": 12, "O_O_bonds": 0}, "structure_from_the_learned_potentials": {"cell_angstrom": [10.5, 10.5, 29.0], "elements": "Si O O O O O O O O O Si Si O Si O O O O O Si O O Si Si Si O O Si O O O O O Si Si Si Si O O O Si O Si O O Si O Si O O O O O O O Si Si O O Si O Si Si O O Si O O O O O Si Hf Hf O Hf Hf O O O Hf O Hf O O O O O O O O O O O Hf Hf O O O O O O O O O O O Hf O O O Hf O Hf Hf O Hf O O Hf O Hf Hf O O Hf O O Hf O O Hf Hf O Hf O O O Hf O Hf O O Hf O O La O O O La La O La O O La O O O La La La O", "tags": "01001000000011111010000110011010001111010101011010101011001001100001111011121212221222222221112211222112122112121211121212221112211121211112122111111111111111111111", "positions_angstrom": [[1.001, 0.464, 6.021], [0.772, 9.198, 9.834], [0.733, 9.462, 5.395], [10.414, 1.648, 5.68], [3.812, 7.779, 13.891], [9.079, 9.995, 8.359], [3.467, 5.588, 7.234], [7.79, 6.24, 5.033], [2.524, 7.428, 5.408], [0.857, 7.606, 7.346], [3.625, 1.691, 6.485], [9.263, 5.832, 5.616], [8.983, 1.367, 12.256], [3.769, 8.823, 12.664], [7.385, 2.918, 15.036], [2.697, 7.643, 18.161], [9.125, 5.867, 11.714], [1.061, 4.887, 7.583], [0.736, 2.692, 13.215], [0.24, 6.236, 7.976], [2.949, 3.075, 6.972], [9.174, 3.035, 7.713], [0.988, 7.881, 5.744], [7.78, 4.917, 11.429], [3.733, 3.13, 10.518], [4.939, 6.402, 5.085], [7.831, 2.153, 5.655], [1.015, 3.452, 11.805], [0.198, 6.316, 9.581], [4.55, 7.909, 7.165], [4.602, 1.898, 9.878], [6.599, 3.22, 7.713], [0.977, 0.293, 7.627], [2.572, 4.368, 7.846], [9.305, 1.909, 10.787], [0.08, 10.354, 8.914], [0.102, 6.193, 11.169], [7.23, 9.102, 10.228], [10.41, 6.859, 5.024], [6.566, 5.812, 11.999], [3.802, 6.824, 6.2], [8.031, 2.175, 9.815], [9.294, 2.764, 6.089], [7.795, 4.646, 9.763], [5.089, 1.95, 5.817], [5.652, 8.643, 10.366], [3.019, 4.068, 9.369], [7.906, 3.385, 8.69], [2.359, 2.615, 11.35], [3.947, 0.714, 7.718], [2.744, 8.438, 11.471], [9.305, 6.053, 7.24], [10.386, 1.035, 9.961], [6.349, 5.993, 7.195], [0.381, 7.628, 11.919], [6.267, 9.606, 17.083], [7.565, 9.588, 8.689], [6.233, 4.165, 5.258], [1.078, 10.208, 12.414], [6.339, 5.727, 5.588], [6.504, 0.295, 8.463], [4.961, 0.605, 8.958], [1.215, 8.996, 11.395], [2.498, 0.951, 5.573], [7.126, 8.416, 7.67], [6.422, 2.822, 6.126], [9.533, 4.225, 5.364], [10.2, 3.309, 10.878], [5.558, 7.283, 9.489], [4.616, 3.85, 11.603], [4.636, 9.769, 9.811], [5.906, 7.376, 7.9], [7.254, 2.473, 16.943], [8.68, 8.833, 19.495], [5.263, 3.091, 17.225], [8.837, 7.058, 23.548], [5.575, 4.032, 19.047], [1.833, 8.312, 21.964], [5.068, 5.922, 18.235], [1.837, 0.338, 22.158], [3.586, 9.724, 22.447], [5.336, 8.312, 21.965], [0.063, 10.389, 16.567], [0.089, 5.908, 23.971], [3.586, 3.102, 23.918], [8.836, 5.586, 22.162], [0.086, 8.348, 23.92], [5.334, 3.062, 21.962], [7.082, 3.1, 23.918], [7.086, 8.351, 23.923], [3.587, 0.661, 23.972], [3.616, 9.714, 20.367], [3.615, 2.317, 14.433], [9.272, 2.774, 17.611], [3.586, 4.473, 22.447], [0.086, 9.723, 22.45], [7.325, 4.417, 17.977], [9.534, 1.068, 15.263], [0.087, 3.1, 23.916], [7.085, 0.661, 23.977], [1.837, 3.063, 21.962], [7.143, 10.013, 20.328], [5.469, 5.682, 15.043], [3.587, 5.911, 23.974], [3.696, 4.511, 20.189], [8.835, 8.313, 21.965], [5.338, 0.337, 22.158], [9.134, 2.498, 13.956], [3.563, 1.706, 19.442], [5.335, 5.587, 22.159], [0.022, 9.862, 20.37], [7.086, 9.723, 22.452], [7.594, 7.047, 19.522], [1.838, 7.058, 23.545], [5.262, 0.588, 19.862], [7.506, 8.778, 17.728], [0.814, 7.029, 17.862], [8.835, 0.336, 22.163], [6.652, 0.574, 16.522], [5.337, 1.808, 23.546], [7.135, 4.486, 20.375], [8.836, 1.809, 23.547], [5.336, 7.058, 23.548], [7.084, 5.912, 23.972], [5.122, 9.968, 18.222], [2.219, 1.112, 13.528], [9.524, 5.674, 17.571], [0.087, 0.661, 23.972], [1.837, 1.81, 23.545], [0.842, 1.868, 19.841], [10.402, 4.312, 20.308], [1.89, 3.594, 19.598], [7.085, 4.474, 22.447], [6.537, 2.024, 19.204], [0.087, 4.474, 22.446], [1.419, 5.194, 18.498], [9.361, 10.421, 18.207], [7.864, 3.706, 12.512], [8.791, 5.482, 19.563], [1.839, 5.588, 22.155], [1.824, 0.164, 19.763], [3.582, 8.352, 23.917], [8.835, 3.062, 21.963], [0.188, 4.092, 16.895], [1.143, 5.107, 11.87], [5.266, 8.526, 11.927], [3.428, 1.526, 16.724], [1.362, 5.957, 16.051], [1.704, 10.474, 17.838], [10.108, 7.32, 19.442], [5.513, 3.69, 13.663], [3.701, 6.82, 16.081], [0.12, 8.389, 16.38], [9.053, 1.726, 19.865], [3.742, 10.357, 13.09], [8.27, 6.974, 14.895], [4.128, 7.205, 19.883], [1.709, 0.501, 15.301], [1.779, 2.964, 17.527], [9.989, 4.166, 15.016], [6.379, 7.309, 13.659], [7.163, 6.499, 16.934], [10.334, 6.579, 14.443], [5.621, 8.476, 16.082]]}, "structure_after_r2SCAN": {"cell_angstrom": [10.5, 10.5, 29.0], "elements": "Si O O O O O O O O O Si Si O Si O O O O O Si O O Si Si Si O O Si O O O O O Si Si Si Si O O O Si O Si O O Si O Si O O O O O O O Si Si O O Si O Si Si O O Si O O O O O Si Hf Hf O Hf Hf O O O Hf O Hf O O O O O O O O O O O Hf Hf O O O O O O O O O O O Hf O O O Hf O Hf Hf O Hf O O Hf O Hf Hf O O Hf O O Hf O O Hf Hf O Hf O O O Hf O Hf O O Hf O O La O O O La La O La O O La O O O La La La O", "tags": "01001000000011111010000110011010001111010101011010101011001001100001111011121212221222222221112211222112122112121211121212221112211121211112122111111111111111111111", "positions_angstrom": [[1.001, 0.464, 6.021], [0.765, 9.176, 9.788], [0.733, 9.462, 5.395], [10.414, 1.648, 5.68], [3.754, 7.751, 13.817], [9.079, 9.995, 8.359], [3.467, 5.588, 7.234], [7.79, 6.24, 5.033], [2.524, 7.428, 5.408], [0.857, 7.606, 7.346], [3.625, 1.691, 6.485], [9.263, 5.832, 5.616], [9.023, 1.324, 12.195], [3.769, 8.78, 12.588], [7.469, 2.912, 14.903], [2.807, 7.627, 17.989], [9.179, 5.848, 11.69], [1.061, 4.887, 7.583], [0.792, 2.678, 13.137], [0.24, 6.236, 7.976], [2.949, 3.075, 6.972], [9.174, 3.035, 7.713], [0.988, 7.881, 5.744], [7.819, 4.936, 11.38], [3.768, 3.145, 10.477], [4.939, 6.402, 5.085], [7.831, 2.153, 5.655], [1.057, 3.448, 11.74], [0.209, 6.333, 9.566], [4.55, 7.909, 7.165], [4.625, 1.904, 9.853], [6.599, 3.22, 7.713], [0.977, 0.293, 7.627], [2.572, 4.368, 7.846], [9.33, 1.914, 10.745], [0.08, 10.35, 8.9], [0.144, 6.188, 11.144], [7.224, 9.09, 10.219], [10.41, 6.859, 5.024], [6.626, 5.845, 11.954], [3.802, 6.824, 6.2], [8.034, 2.177, 9.805], [9.294, 2.764, 6.089], [7.824, 4.668, 9.72], [5.089, 1.95, 5.817], [5.646, 8.628, 10.333], [3.015, 4.082, 9.36], [7.906, 3.385, 8.69], [2.405, 2.601, 11.297], [3.947, 0.714, 7.718], [2.756, 8.403, 11.38], [9.305, 6.053, 7.24], [10.415, 1.052, 9.918], [6.349, 5.993, 7.195], [0.411, 7.627, 11.884], [6.405, 9.578, 16.857], [7.565, 9.588, 8.689], [6.233, 4.165, 5.258], [1.122, 10.222, 12.318], [6.339, 5.727, 5.588], [6.504, 0.295, 8.463], [4.966, 0.6, 8.95], [1.24, 8.986, 11.335], [2.498, 0.951, 5.573], [7.126, 8.416, 7.67], [6.422, 2.822, 6.126], [9.533, 4.225, 5.364], [10.24, 3.31, 10.82], [5.552, 7.261, 9.477], [4.653, 3.902, 11.524], [4.633, 9.759, 9.787], [5.906, 7.376, 7.9], [7.398, 2.41, 16.794], [8.822, 8.76, 19.291], [5.398, 3.053, 17.049], [8.99, 6.99, 23.326], [5.714, 3.999, 18.844], [1.986, 8.244, 21.742], [5.194, 5.892, 18.075], [1.989, 0.27, 21.936], [3.739, 9.656, 22.225], [5.489, 8.244, 21.744], [0.203, 10.329, 16.385], [0.242, 5.84, 23.749], [3.739, 3.033, 23.697], [8.989, 5.518, 21.94], [0.239, 8.28, 23.698], [5.487, 2.994, 21.74], [7.235, 3.032, 23.696], [7.238, 8.283, 23.701], [3.74, 0.593, 23.75], [3.776, 9.648, 20.148], [3.723, 2.312, 14.272], [9.407, 2.758, 17.47], [3.739, 4.405, 22.225], [0.239, 9.655, 22.228], [7.467, 4.381, 17.785], [9.626, 1.07, 15.161], [0.24, 3.032, 23.694], [7.238, 0.593, 23.755], [1.989, 2.995, 21.74], [7.288, 9.952, 20.112], [5.648, 5.711, 14.927], [3.74, 5.842, 23.752], [3.841, 4.445, 19.991], [8.988, 8.244, 21.744], [5.491, 0.269, 21.936], [9.202, 2.483, 13.867], [3.704, 1.627, 19.24], [5.488, 5.519, 21.937], [0.178, 9.81, 20.15], [7.238, 9.655, 22.23], [7.76, 6.972, 19.301], [1.99, 6.99, 23.324], [5.419, 0.524, 19.646], [7.613, 8.741, 17.545], [0.941, 6.978, 17.669], [8.988, 0.268, 21.941], [6.806, 0.526, 16.265], [5.49, 1.74, 23.324], [7.28, 4.408, 20.166], [8.989, 1.741, 23.325], [5.488, 6.99, 23.326], [7.237, 5.844, 23.75], [5.249, 9.98, 17.966], [2.319, 1.133, 13.378], [9.682, 5.638, 17.359], [0.24, 0.593, 23.751], [1.99, 1.742, 23.323], [0.994, 1.811, 19.608], [10.552, 4.251, 20.09], [2.029, 3.538, 19.387], [7.238, 4.406, 22.225], [6.698, 1.95, 18.974], [0.24, 4.406, 22.224], [1.578, 5.152, 18.312], [9.489, 10.35, 18.0], [7.903, 3.676, 12.389], [8.929, 5.39, 19.344], [1.992, 5.52, 21.934], [1.982, 0.116, 19.553], [3.735, 8.284, 23.695], [8.988, 2.994, 21.742], [0.331, 4.039, 16.708], [1.196, 5.101, 11.821], [5.262, 8.489, 11.879], [3.577, 1.457, 16.545], [1.522, 5.881, 15.878], [1.833, 10.42, 17.638], [10.264, 7.266, 19.245], [5.613, 3.73, 13.563], [3.821, 6.748, 15.945], [0.284, 8.337, 16.168], [9.207, 1.652, 19.673], [3.791, 10.326, 12.972], [8.413, 7.017, 14.734], [4.181, 7.106, 19.726], [1.805, 0.506, 15.131], [1.935, 2.917, 17.32], [10.07, 4.155, 14.865], [6.518, 7.418, 13.585], [7.305, 6.462, 16.756], [10.476, 6.549, 14.312], [5.761, 8.462, 15.848]]}, "run_times": ["melt and quench of 2 cells with the learned potential PET-MAD, 64 runs (164 atoms): 2,375 to 5,383 s each on 4 vCPUs (AMD EPYC, Intel Xeon).", "r²SCAN relaxation, 128 runs (164 atoms): 133 to 978 s each on 16 vCPUs (AMD EPYC, Intel Xeon).", "HSE06 single point, 4 runs (164 atoms): 462 to 799 s each on 16 vCPUs (AMD EPYC, Intel Xeon)."]}